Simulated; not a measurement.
{"formula": "Sb2O3", "space_group": "Fd-3m", "property": "relaxed structure and ground state", "method": {"name": "revPBE", "program": "dft", "in_general": "The crystal is relaxed with density functional theory in a plane-wave PAW code, using revPBE, a GGA functional, with spin. DFT starts from a learned potential's guess (PET-MAD or PET-OMat) where that lies near the starting structure, and from the starting structure too where the guess goes far. A few collinear magnetic orders are tried wherever a moment survives, and the relaxation keeps the starting symmetry unless such an order lowers it. All this is at 0 K, for perfectly ordered crystals, without zero-point energy, spin–orbit coupling, a Hubbard U or long-range dispersion forces."}, "caution": "Some of these results are doubtful; see the notes after them.", "structure": {"origin_choice": 2, "cell": {"a": 12.696}, "sites": [["Sb", "32e", 0.2255, 0.2255, 0.2255], ["O", "48f", 0.2936, 0.125, 0.125]], "relaxed_in": "revPBE", "starting_structure": "a measured one from the Crystallography Open Database", "before_relaxation": {"space_group": "Fd-3m", "origin_choice": 2, "cell": {"a": 11.152}, "sites": [["Sb", "32e", 0.2397, 0.2397, 0.2397], ["O", "48f", 0.3113, 0.125, 0.125]]}}, "values": {"volume_Å3_per_atom": 25.58, "density_g_per_cm3": 3.78, "formation_energy_eV_per_atom": -1.178, "band_gap_eV": 3.61, "least_direct_gap_eV": 3.67, "magnetic_order": "none"}, "measured": ["Measured at an unlisted temperature: a = 11.152 Å (Svensson, Acta Crystallographica B, 1975; COD 9007609). The relaxed volume is 47.5% larger. In the measured cell, the relaxed fractional coordinates put every atom within 0.28 Å of its measured place."], "notes_on_the_results": {"notes": ["Relaxed Sb₂O₃: space group Fd-3m, 20 atoms in the primitive cell, 25.58 Å³ per atom, 3.78 g/cm³", "Neighbours: Sb has 3 O at 2.00 Å [SbO₃ trigonal pyramid]. O has 2 Sb at 2.00 Å (129° apart). The shortest Sb–Sb distance is 3.61 Å.", "The strongest bonds, judged by their lengths, form separate Sb₄O₆ groups, and the shortest contact between those is O–O at 3.49 Å.", "Formation energy: −1.178 eV per atom, from rhombohedral Sb (space group R-3m) and O₂ molecules.", "Magnetism: no moments survive from a start with parallel spins.", "Band gap (revPBE): 3.61 eV, indirect, from X to Γ. The least direct gap is 3.67 eV, at Γ."], "on_the_method": {"caveats": ["Its layers, chains or molecules are all but unbound in this functional, so its volume probably depends on where the relaxation stopped."]}}, "run_times": {"this_calculation": ["revPBE single point (20 atoms, 3×3×3 k-mesh, spin-polarised): 6 s on 4 vCPUs (AMD EPYC).", "revPBE relaxation, 2 runs (20 atoms, 3×3×3 k-mesh): 9 s (2 steps) and 11 s (10 steps) on 4 vCPUs (AMD EPYC).", "revPBE relaxation (20 atoms, 5×5×5 k-mesh, 2 steps): 4 s on 16 vCPUs (AMD EPYC).", "revPBE single point with band energies, 2 runs (20 atoms, 3×3×3 k-mesh): 6 s (bands at 12 k-points) and 8 s (bands at 22 k-points) on 4 vCPUs (AMD EPYC).", "Together these used 3.7 vCPU-minutes."]}}